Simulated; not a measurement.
{"series": "Core levels of the products of the adsorption of NH on hydroxylated crystalline oxides", "what_changes": "the oxide", "about": "These values are gathered from the members' own records, and the series may have further members that aren't given here. A pair of members is compared in the methods that have both. The methods disagree on it if two put it in opposite orders, each by more than any stated margin, and it's otherwise too close to tell if one is within that margin. Signs are counted likewise. A percentage is null where the mean size is within the margin. Agreement between methods doesn't show that they're right.", "quantities": [{"quantity": "N 1s binding energy from the clean face's vacuum level, in eV", "methods_and_checks": ["Plane-wave PAW DFT in VASP 6.6.1, as the difference of total energies with and without a core hole, corrected on a surface for the hole's periodic images. Each functional takes the same structure, which r²SCAN+rVV10 in our DFT code relaxed, mostly from a learned potential's proposal. Each element's binding energies are tied to one measured line, so the functionals' agreement on their size shows little, and it's their changes between members that test them. The runs have a frozen core, and on our test molecules r²SCAN's 2p shifts of Al, Si, P and S were on average 6 to 7% larger than all-electron PySCF's, by up to 0.6 eV, and some metals' were off by as large a share or more. A small shift whose initial- and final-state parts nearly cancel can be off by a larger one. A member with unlike atoms of an element gives the sort that its note names. Unless the quantity names an element, that atom can be of another element from one member to the next, as the one that binds comes first. Outside metals each face has its own zero, its vacuum level, so a change of binding energy between faces includes that of their potentials, and spectra wouldn't show it as it stands. Members can differ in their site and coverage, and their own records have the known errors."], "members": [{"member": "hydroxylated α-Al₂O₃(0001), with 15.3 bridging OH per nm²", "note": "1s of N in NH2, bonded to 2 H, and to O of the surface", "r²SCAN": 404.53, "HSE06": 404.58, "PBEsol": 404.49}, {"member": "α-cristobalite SiO₂(101) with 4.9 single silanols per nm²", "note": "1s of N in NH2, bonded to 2 H, and to O of the surface; its sort is unchecked against measurements", "r²SCAN": 406.85, "HSE06": 406.94, "PBEsol": 406.8}], "agreement": {"margin": 0.1, "all methods": {"on_each_member's_sign": {"agree": 2, "disagree": 0}, "on_each_pair's_order": {"agree": 1, "disagree": 0}}, "HSE06 against r²SCAN": {"on_each_member's_sign": {"agree": 2, "disagree": 0}, "on_each_pair's_order": {"agree": 1, "disagree": 0}, "mean_difference": 0.07, "mean_absolute_difference_as_percent_of_the_mean_size": 0.0, "mean_absolute_difference_in_changes_between_members_as_percent_of_their_mean_size": 1.7}, "PBEsol against r²SCAN": {"on_each_member's_sign": {"agree": 2, "disagree": 0}, "on_each_pair's_order": {"agree": 1, "disagree": 0}, "mean_difference": -0.045, "mean_absolute_difference_as_percent_of_the_mean_size": 0.0, "mean_absolute_difference_in_changes_between_members_as_percent_of_their_mean_size": 0.4}}}, {"quantity": "shift from the substrate's own line, of a surface atom that the species has changed, in eV", "methods_and_checks": ["Plane-wave PAW DFT in VASP 6.6.1, as the difference of total energies with and without a core hole, corrected on a surface for the hole's periodic images. Each functional takes the same structure, which r²SCAN+rVV10 in our DFT code relaxed, mostly from a learned potential's proposal. Each element's binding energies are tied to one measured line, so the functionals' agreement on their size shows little, and it's their changes between members that test them. The runs have a frozen core, and on our test molecules r²SCAN's 2p shifts of Al, Si, P and S were on average 6 to 7% larger than all-electron PySCF's, by up to 0.6 eV, and some metals' were off by as large a share or more. A small shift whose initial- and final-state parts nearly cancel can be off by a larger one. A member with unlike atoms of an element gives the sort that its note names. Unless the quantity names an element, that atom can be of another element from one member to the next, as the one that binds comes first. Outside metals each face has its own zero, its vacuum level, so a change of binding energy between faces includes that of their potentials, and spectra wouldn't show it as it stands. Members can differ in their site and coverage, and their own records have the known errors."], "members": [{"member": "hydroxylated α-Al₂O₃(0001), with 15.3 bridging OH per nm²", "note": "1s of surface O bonded to 2 Al, and to N of the species", "r²SCAN": 1.9, "HSE06": 1.93, "PBEsol": 1.92}, {"member": "α-cristobalite SiO₂(101) with 4.9 single silanols per nm²", "note": "1s of surface O bonded to Si, and to N of the species; its sort is unchecked against measurements", "r²SCAN": 0.82, "HSE06": 0.85, "PBEsol": 0.92}], "agreement": {"margin": 0.1, "all methods": {"on_each_member's_sign": {"agree": 2, "disagree": 0}, "on_each_pair's_order": {"agree": 1, "disagree": 0}}, "HSE06 against r²SCAN": {"on_each_member's_sign": {"agree": 2, "disagree": 0}, "on_each_pair's_order": {"agree": 1, "disagree": 0}, "mean_difference": 0.03, "mean_absolute_difference_as_percent_of_the_mean_size": 2.2, "mean_absolute_difference_in_changes_between_members_as_percent_of_their_mean_size": 0.0}, "PBEsol against r²SCAN": {"on_each_member's_sign": {"agree": 2, "disagree": 0}, "on_each_pair's_order": {"agree": 1, "disagree": 0}, "mean_difference": 0.06, "mean_absolute_difference_as_percent_of_the_mean_size": 4.4, "mean_absolute_difference_in_changes_between_members_as_percent_of_their_mean_size": 7.4}}}]}